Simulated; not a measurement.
{"formula": "Ga3Al2P3S3", "space_group": "Pmm2", "property": "point defect", "of": {"defect": "Eu on Ga's site", "site": ["Ga", "2h", 0.5, 0.1678, 0.492]}, "method": {"name": "r²SCAN supercell at one k-point, searched from several starting structures in PBEsol, corrected for its size, and set against HSE06's band edges", "program": "VASP 6.6.1, with our DFT code for the band edges and the permittivity, and pydefect 0.10.1 for the correction", "known_error": "Levels of a 4f shell weren't checked against measurement, but in r²SCAN Eu's lay 1.1 and 2.9 eV nearer the valence band, in two crystals, than an empirical model of spectra puts them; formation energies were 0.5 eV off for Schottky and Frenkel pairs, nearly all in halides, and a like calculation of neutral oxygen vacancies was 0.8 eV off."}, "notes": ["The remaining notes are on the crystal's structure and ground state.", "The gap in r²SCAN is typically 20 to 30% too narrow, by our tests."], "caution": "Some of these results are doubtful; see the notes after them.", "structure": {"cell": {"a": 3.784, "b": 11.364, "c": 5.423}, "sites": [["Ga", "1a", 0, 0, 0], ["Ga", "2h", 0.5, 0.1678, 0.492], ["Al", "2g", 0, 0.344, 0.9824], ["P", "1c", 0.5, 0, 0.7445], ["P", "2g", 0, 0.1737, 0.2393], ["S", "1b", 0, 0.5, 0.2175], ["S", "2h", 0.5, 0.3362, 0.7348]], "relaxed_in": "r²SCAN", "starting_structure": "a calculated one, made by putting other elements into a structure from the Materials Project or the Crystallography Open Database and relaxing it with the learned potential PET-OMat"}, "values": {"host_band_gap_eV": 2.67, "stable_charges": [1, 0, -1], "transition_levels": [{"charges": "+1/0", "above_valence_band_eV": 0.43, "below_conduction_band_eV": 2.24}, {"charges": "0/-1", "above_valence_band_eV": 1.16, "below_conduction_band_eV": 1.51}], "formation_energy_with_fermi_level_at_valence_band_top_eV": {"+1": 2.64, "0": 3.06, "-1": 4.22}, "formation_energy_with_fermi_level_in_mid_gap_eV": 2.89, "growth_for_these_energies": {"favours_the_defect": "most", "chemical_potentials_from_elements_at_0_K_eV": {"Eu": -4.33, "Ga": -1.05}, "in_equilibrium_with": ["the phases into which the crystal would decompose, in its place", "elemental P", "solid Al₂S₃ from the Materials Project", "solid GaP from the Materials Project", "solid AlP from the Materials Project", "solid EuAl₂S₄ from the Materials Project"]}, "unpaired_electrons": {"+1": null, "0": 6, "-1": 7}, "capture_of_a_carrier": {"charge_before": 0, "captures": "electron", "zero_phonon_line_eV": 1.51, "relaxation_energy_eV": 0.14, "mean_phonon_energy_meV": null, "huang_rhys_factor": null, "classical_barrier_to_nonradiative_capture_eV": null, "emission_peak_if_radiative_eV": 1.37, "emission_width_at_300_K_eV": 0.2}}, "ground_state": {"method": "r²SCAN", "program": "our DFT code", "energy_above_hull_meV_per_atom": 37, "magnetic_order": "none"}, "notes_on_the_results": {"notes": ["Charges from +2 to −2 were calculated, in a supercell of 66 atoms whose images lie 10.8 Å apart. There, at one mean-value k-point, away from Γ, VASP relaxed 19 defect structures with PBEsol, and then, with r²SCAN, the best at each charge that the defect held. A relaxation stops, often at its first step in the second functional, once it is predicted to gain under 4 meV more in the first or 8 meV in the second, and that gain is counted. One that runs out of steps may have up to 50 meV left. The size correction (after Kumagai and Oba) uses a static permittivity of 8.6 to 10.1 by axis. Of two sites it is on the one that is lowest at a charge of 0, by 1.72 eV in PBEsol. Its other charges were started only there, and on another site its levels may differ.", "Aligned by the mean electrostatic potential, HSE06's valence-band top lies 0.35 eV below r²SCAN's, and its conduction-band bottom 0.11 eV above r²SCAN's, whose gap is 2.21 eV with the supercell's settings. Unless it is said below, a deep level stays put while those edges move, so its depth changes by that edge's shift.", "At a charge of 0, with six unpaired electrons and 94% of the atoms' spin on one Eu, it has 3 S at 2.60 to 2.76 Å and 2 P at 2.99 to 3.02 Å, where Ga had 1 S at 2.32 Å and 3 P at 2.34 Å (of which 1 P is now 4.56 Å away), and lies 2.4 Å off the site. At a charge of −1, with seven unpaired electrons and 99% of the atoms' spin on one Eu, it has 3 S at 2.64 to 2.76 Å and 2 P at 3.04 Å, where Ga had 1 S at 2.32 Å and 3 P at 2.34 Å (of which 1 P is now 4.61 Å away), and lies 2.5 Å off the site, and one S atom has moved 0.7 Å off its site. At a charge of +1, with seven unpaired electrons and 89% of the atoms' spin on one Eu, it has 3 S at 2.62 to 2.74 Å and 2 P at 3.03 Å, where Ga had 1 S at 2.32 Å and 3 P at 2.34 Å (of which 1 P is now 4.88 Å away), and lies 2.5 Å off the site, and one S atom has moved 0.7 Å off its site.", "These energies put the crystal 37 meV per atom above its competing phases of other formulas, so it is taken as level with them, which narrows the chemical potentials' range or fixes them.", "At a charge of 0 the defect can capture an electron from the conduction-band bottom, which frees 1.51 eV. The atoms then move, by 1.7 amu^½ Å in mass-weighted distance, and give 0.14 eV to phonons, so the emission peaks at 1.37 eV. Of that relaxation, 0.07 eV is the correction for the cell's size, mostly for the ions' polarisation beyond it. The motion and its forces are only those within the cell. They relax too little within the cell for the phonons' energy to be told from noise, but by a classical estimate the band is 0.20 eV wide at half its height at 300 K. As it came, that energy is 38 meV, for a Huang–Rhys factor of 3.7, which is only for information. The two states' parabolas cross 3.3 eV up, which is the classical barrier to capture without light. Any error in HSE06's gap passes into these energies. This isn't the light of a transition within Eu's own d or f shells, which wasn't calculated. With so little relaxation the barrier can't be told from noise either. In our tests in GaN, this method's emission peaks were 0.15 to 0.9 eV too low.", "Where Eu has a partly filled d or f shell, its levels are less sure, since r²SCAN misplaces such a shell. The spin isn't settled, since with five unpaired electrons the charge of +1 lies only about 0.01 eV higher than with seven. Spin–orbit coupling is left out, though it is strong in the f shell of Eu.", "The supercell's shape and volume were held, and the strain around this Eu reaches its images, so the formation energies may be too high or too low.", "Each charge's spin was set by Hund's rule. At a charge of 0, −1 and +1 it has moved so far that it is really an interstitial beside a vacancy. An electron that might trap itself beside it wasn't sought. Only the nearest neighbours are listed, so longer bonds may be left out. HSE06 often makes so wide a gap too narrow, by a few tenths of an eV or, in the widest, by over 2 eV, so levels may lie further from one edge or both than is given, and one just inside the true gap may be missed. The edges' error also passes into the formation energies of charged states, and of those with a shallow or localised carrier."]}, "run_times": {"this_property": ["Our DFT code, r²SCAN single point (11 atoms, 40 k-points): 10 s on 4 vCPUs (Intel Xeon).", "Our DFT code, HSE06 single point with band energies (11 atoms, 36 k-points, bands at 4 k-points): 73 s on 16 vCPUs (Intel Xeon).", "Our DFT code, r²SCAN single point with band energies (11 atoms, 96 k-points, bands at 4 k-points): 18 s on 4 vCPUs (Intel Xeon).", "Our DFT code, r²SCAN DFPT Γ-point phonons, permittivity and Born charges with their ground state (11 atoms, 64 k-points, further k-points of its own for the field's response): 59 s on 16 vCPUs (Intel Xeon).", "pydefect, finite-size charge corrections, 21 runs: 2 to 4 s each on 4 vCPUs (AMD EPYC), summing to 53 s.", "Its runs, timed or not, include those on the perfect crystal, and any on an element, but not those behind its hull of competing phases."]}}